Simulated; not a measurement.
{"formula": "GaAl2Sb3", "space_group": "Cc", "property": "band gap", "method": {"name": "HSE06, without phonons or spin–orbit coupling, but for the values that name the coupling", "program": "dft", "known_error": "In our tests on 150 semiconductors to which it gave 1 to 4 eV, HSE06 missed the measured gap by 0.3 eV on average, and was up to about 1 eV too narrow in ionic ones."}, "notes": ["The change that spin–orbit coupling makes to the gap is from HSE06 made self-consistent with it.", "In our tests on 16 gaps under 4 eV, HSE06 with the coupling was 0.2 eV narrower than measured on average, and it can be 1 eV narrower in an ionic crystal.", "Coordinates of k are in the reciprocal axes of the conventional cell."], "values": {"band_gap_eV": 1.59, "gap_type": "direct", "valence_top_at": "Γ", "conduction_bottom_at": "Γ", "least_direct_gap_eV": 1.59, "band_gap_with_spin_orbit_eV": 1.36, "least_direct_gap_with_spin_orbit_eV": 1.36}, "structure": {"cell": {"a": 7.518, "b": 13.024, "c": 7.519, "beta": 109.38}, "sites": [["Ga", "4a", 0, 0.0828, 0], ["Al", "4a", -0.0003, 0.2496, 0.5], ["Al", "4a", 0.0005, 0.4165, 1.0003], ["Sb", "4a", 0.1244, 0.0826, 0.3736], ["Sb", "4a", 0.1244, 0.2489, 0.8752], ["Sb", "4a", 0.1266, 0.4166, 0.3756]], "relaxed_in": "r²SCAN+rVV10", "starting_structure": "a calculated one from the Alexandria database"}, "ground_state": {"method": "r²SCAN+rVV10", "program": "dft", "energy_above_hull_meV_per_atom": 3, "band_gap_eV": 1.27, "band_gap_with_spin_orbit_eV": 1.06, "magnetic_order": "none"}, "notes_on_the_results": {"notes": ["The conduction bands are as low at the zone-boundary point k = (0, 1, 0), to within 0.01 eV."]}, "run_times": {"this_property": ["HSE06 single point with band energies, 2 runs (12 atoms): 22 s (18 k-points, bands at 1 k-point) and 37 s (36 k-points, bands at 3 k-points) on 16 vCPUs (AMD EPYC).", "HSE06+SOC single point with band energies (12 atoms, 18 k-points, bands at 1 k-point): 82 s on 32 vCPUs (AMD EPYC).", "Together these used 59 vCPU-minutes."]}}